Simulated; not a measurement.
{"formula": "SbSe2", "space_group": "C2/m", "property": "point defect", "of": {"defect": "Se vacancy", "site": ["Se", "4i", 0.389, 0, 0.927]}, "method": {"name": "HSE06 supercell at one k-point, with the atoms held where r²SCAN+rVV10 left them after a search in PBEsol, and corrected for its size", "program": "VASP 6.6.1, with our DFT code for the band gap and the permittivities, and pydefect 0.10.1 for the correction", "known_error": "Seven anion vacancies' levels were 0.5 eV from measured ones on average."}, "notes": ["Charges from +2 to −2 were calculated, in a supercell of 48 atoms whose images lie 11.3 Å apart. There, at one mean-value k-point, away from Γ, VASP relaxed 15 defect structures with PBEsol, and then, with r²SCAN+rVV10, the best at each charge that the defect held. A relaxation stops, often at its first step in the second functional, once it is predicted to gain under 4 meV more in the first or 8 meV in the second, and that gain is counted. One that runs out of steps may have up to 50 meV left. The size correction (after Kumagai and Oba) uses a static permittivity of 9 to over 200 by axis. Of two sites it is on the one that is lowest at a charge of 0, by 0.77 eV in PBEsol. Its other charges were started only there, and on another site its levels may differ.", "The remaining notes are on the crystal's structure and ground state.", "Without spin–orbit coupling, a narrow gap in r²SCAN+rVV10 of a compound of Sb, Te, Hg or Tl can be too wide as well as too narrow."], "caution": "Some of these results are doubtful; see the notes after them.", "structure": {"cell": {"a": 11.287, "b": 4.031, "c": 7.951, "beta": 109.73}, "sites": [["Sb", "4i", 0.1056, 0, 0.3264], ["Se", "4i", 0.3463, 0, 0.3961], ["Se", "4i", 0.389, 0, 0.927]], "relaxed_in": "r²SCAN+rVV10", "starting_structure": "a calculated one from the Alexandria database"}, "values": {"host_band_gap_eV": 1.21, "stable_charges": null, "transition_levels": [{"charges": "0/-2", "above_valence_band_eV": null, "below_conduction_band_eV": null}]}, "ground_state": {"method": "r²SCAN+rVV10", "program": "our DFT code", "energy_above_hull_meV_per_atom": 10, "magnetic_order": "none"}, "notes_on_the_results": {"notes": ["VASP then ran HSE06 on two of the defect's structures and on the perfect cell, with the atoms held. Those are the states that were stable in r²SCAN or might become so, and the hybrid hasn't tested any other charge. The valence-band top is the perfect cell's highest level, moved by r²SCAN's step from its k-point to the true top, and the gap of 1.2 eV is HSE06's by our DFT code. These values leave out spin–orbit coupling, which narrows the ground state's gap by 0.07 eV.", "As the Fermi level rises through the gap, the defect's charge seems to go from 0 to −2. (0/−2) isn't settled: at a charge of −1, its hole might trap itself in so polar a crystal, and no distortion that would trap it was calculated. Whatever that state's energy, the charges 0 and −2 cross 1.12 eV above the valence-band top and 0.09 eV below the conduction-band bottom. The charge of 0 may not be stable at all, since the state at a charge of −1 may lie lower. No positive state was found to be stable in the gap.", "Counting from the valence-band top, the study from r²SCAN+rVV10's energies, in the same gap, has (0/−2) unsettled at 1.03 eV.", "At a charge of 0, its nearest Se (at first 2.38 Å away) moves about 0.25 Å inwards, and its 2 nearest Sb (at first 2.86 Å away) move about 0.15 Å outwards. At a charge of −2, its nearest Se (at first 2.38 Å away) moves about 0.1 Å inwards, and its 2 nearest Sb (at first 2.86 Å away) move by 0.3 to 0.5 Å inwards, and two Sb have formed a bond of 2.97 Å.", "The remaining notes are on the crystal's structure and ground state.", "The crystal lies 10 meV per atom above another structure of this formula, one built by analogy with a form of BiSe₂, in space group C2/m too but with its atoms arranged differently."]}, "run_times": {"this_property": ["Our DFT code, r²SCAN single point, 2 runs (6 atoms): 6 s (60 k-points) and 11 s (240 k-points) on 4 vCPUs (AMD EPYC).", "Our DFT code, r²SCAN single point with band energies, 5 runs (6 atoms, 60 k-points): from 6 s (bands at 11 k-points) to 11 s (bands at 114 k-points) on 4 vCPUs (AMD EPYC), summing to 42 s.", "Our DFT code, HSE06 single point with band energies (6 atoms, 108 k-points, bands at 7 k-points): 2.0 min on 16 vCPUs (AMD EPYC).", "Our DFT code, r²SCAN single point with band energies (6 atoms, 144 k-points, bands at 4 k-points): 7 s on 4 vCPUs (AMD EPYC).", "Our DFT code, r²SCAN DFPT Γ-point phonons, permittivity and Born charges with their ground state (6 atoms, 144 k-points, 450-point k-mesh for the density and further k-points of its own for the field's response): 95 s on 16 vCPUs (AMD EPYC).", "Our DFT code, r²SCAN DFPT Γ-point phonons with their ground state (6 atoms, 576 k-points): 47 s on 16 vCPUs (AMD EPYC).", "pydefect, finite-size charge corrections, 13 runs: 3 to 4 s each on 4 vCPUs (AMD EPYC), summing to 46 s.", "Its runs, timed or not, include those on the perfect crystal, and the semilocal search for the defect's structures."]}}